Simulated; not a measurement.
{"formula": "CrFe4Ir", "space_group": "F-43m", "property": "orbital make-up of the electronic states", "method": {"name": "r²SCAN, with Löwdin's projections of the states", "program": "our DFT code", "known_error": "In our tests on 61 crystals, our DFT code and VASP agreed within 0.05 eV on a centre and 1 point on a share nine times in ten, but another choice of orbitals often changes a share by 10 to 60% of itself, and typically moves a centre by 0.1 eV, or by 0.3 for an early metal's d and 0.7 for a metal's p."}, "notes": ["Our DFT code projects the states on free atoms' orbitals, made orthogonal by Löwdin's method, and our own script averages over energy, so counts and shares are approximate.", "A shell's centre is the mean energy of the middle 80% of its filled states, over all its element's atoms, and its marks are the means around their 10% and 90% points. Its count includes its share of the bonds, so a formally empty shell has one too.", "Energies are from the Fermi level, and states are counted down to −12 eV, or −17 for Cr 3d. A shell may have gaps between its marks, so its centre is a mean and needn't be a level. Weight in a distant band can pull a mark far out, and the centre too.", "Densities of states are of both spins, and are converged to about 5%, except beside narrow peaks and in dips. Those at the Fermi level are averaged over about 0.1 eV, so beside a steep edge they take in its tail.", "The rest of the states lies in shells that aren't named, such as most elements' outer s, or in no orbital, as between the atoms. Most metals' empty p shells aren't projected on, so their neighbours' counts and shares take in part of that weight.", "These states are calculated without spin–orbit coupling, which would split Ir 5d.", "The remaining notes are on the crystal's structure and ground state.", "r²SCAN puts the magnetic metals Cr, Fe and Co too low in energy beside many of their compounds, so one that has been made can seem unstable, most of all where that element is among its competing phases.", "r²SCAN can give a metal moments that are too large, or that the real one lacks, and can choose the wrong order."], "values": {"filled_shells": {"Cr 3d": {"electrons_per_atom": 4.9, "centre_eV": -2.32, "lower_mark_eV": -4.5, "upper_mark_eV": -0.6}, "Fe 3d": {"electrons_per_atom": 6.7, "centre_eV": -2.72, "lower_mark_eV": -4.9, "upper_mark_eV": -0.8}, "Ir 5d": {"electrons_per_atom": 8.1, "centre_eV": -2.86, "lower_mark_eV": -4.9, "upper_mark_eV": -0.8}}, "states_at_the_fermi_level_per_eV_per_atom": 0.48, "mean_states_per_eV_per_atom_in_ranges_from_the_fermi_level": {"−1.5 to 0 eV": 1.25, "−0.3 to 0 eV": 0.51, "0 to 0.3 eV": 0.53, "0 to 1.5 eV": 0.65}, "shares_at_the_fermi_level_percent": {"Fe 3d": 59, "Ir 5d": 14, "Cr 3d": 12, "the rest": 15}, "states_at_the_fermi_level_per_eV_per_atom_of_its_element": {"Cr 3d": 0.35, "Fe 3d": 0.42, "Ir 5d": 0.4}}, "structure": {"cell": {"a": 6.716}, "sites": [["Cr", "4a", 0, 0, 0], ["Fe", "16e", 0.6245, 0.6245, 0.6245], ["Ir", "4c", 0.25, 0.25, 0.25]], "relaxed_in": "r²SCAN", "starting_structure": "a calculated one from the Alexandria database"}, "ground_state": {"method": "r²SCAN", "program": "our DFT code", "energy_above_hull_meV_per_atom": 113, "magnetic_order": "ferrimagnetic"}, "notes_on_the_results": {"notes": ["Within 1.5 eV of the Fermi level the density of states, per eV and atom and averaged over about 0.1 eV, is highest (2.12) at −1.30 eV. It stays above half of that from −2.78 to −1.07 eV, which reaches beyond those 1.5 eV. Within 1.5 eV of the Fermi level it is lowest (0.31) at +0.55 eV."]}, "run_times": {"this_property": ["Our DFT code, r²SCAN single point with density of states (6 atoms, 9×9×9 k-mesh, 17×17×17 k-mesh for the density of states, spin-polarised): 87 s on 4 vCPUs (Intel Xeon)."]}}